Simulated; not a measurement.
{"formula": "SrNb6O16", "space_group": "Amm2", "property": "point defect", "of": {"defect": "O vacancy", "site": ["O", "4e", 0.5, 0.1926, 0.4452]}, "method": {"name": "r²SCAN supercell at one k-point, searched from several starting structures in PBEsol, corrected for its size, and set against HSE06's band edges", "program": "VASP 6.6.1, with our DFT code for the band edges and the permittivity, and pydefect 0.10.1 for the correction", "known_error": "Seven anion vacancies' levels were 0.6 eV from measured ones on average; formation energies were 0.5 eV off for Schottky and Frenkel pairs, nearly all in halides, and a like calculation of neutral oxygen vacancies was 0.8 eV off."}, "notes": ["The remaining notes are on the crystal's structure and ground state.", "The gap in r²SCAN is typically 20 to 30% too narrow, by our tests."], "caution": "Some of these results are doubtful; see the notes after them.", "structure": {"cell": {"a": 3.862, "b": 10.36, "c": 14.839}, "sites": [["Sr", "2a", 0, 0, -0.0004], ["Nb", "2b", 0.5, 0, 0.1915], ["Nb", "2b", 0.5, 0, 0.4052], ["Nb", "4e", 0.5, 0.1817, 0.8369], ["Nb", "4e", 0.5, 0.1869, 0.5837], ["O", "2a", 0, 0, 0.1748], ["O", "2a", 0, 0, 0.396], ["O", "2b", 0.5, 0, 0.5417], ["O", "2b", 0.5, 0, 0.8864], ["O", "4d", 0, 0.1716, 0.8601], ["O", "4d", 0, 0.1861, 0.5863], ["O", "4e", 0.5, 0.1242, 0.288], ["O", "4e", 0.5, 0.1277, 0.0845], ["O", "4e", 0.5, 0.1483, 0.7145], ["O", "4e", 0.5, 0.1926, 0.4452]], "relaxed_in": "r²SCAN", "starting_structure": "a calculated one from the Materials Project"}, "values": {"stable_charges": null, "transition_levels": null, "formation_energy_with_fermi_level_at_valence_band_top_eV": null, "formation_energy_with_fermi_level_in_mid_gap_eV": null}, "ground_state": {"method": "r²SCAN", "program": "our DFT code", "energy_above_hull_meV_per_atom": 19, "magnetic_order": "none"}, "notes_on_the_results": {"notes": ["By its imaginary polar vibration the perfect crystal would distort at 0 K, and these numbers are for the undistorted form.", "Charges from +2 to 0 were calculated, in a supercell of 69 atoms whose images lie 9.8 Å apart. There, at one mean-value k-point, away from Γ, VASP relaxed eight defect structures with PBEsol, and then, with r²SCAN, the best at each charge that the defect held. A relaxation stops, often at its first step in the second functional, once it is predicted to gain under 4 meV more in the first or 8 meV in the second, and that gain is counted. One that runs out of steps may have up to 50 meV left. The size correction (after Kumagai and Oba) uses a static permittivity taken as 77 to over 200 by axis. In our DFT code's perturbation theory with r²SCAN a polar vibration is imaginary, at 204i cm⁻¹, so the crystal has no static permittivity of its own, and that vibration is taken as real and very soft. Of three sites it is on the one that is lowest at a charge of +2, by 0.22 and 0.30 eV in PBEsol. Its other charges were started only there, and on another site its levels may differ. Of the ten sites that O has, only three were calculated.", "In our DFT code's perturbation theory with r²SCAN a polar vibration at Γ is imaginary, at 204i cm⁻¹, so the crystal would distort, unless zero-point motion or heat holds it. The numbers below are for its undistorted form, and may include some of that distortion's gain. Any correction for the cell's size uses a stand-in for its permittivity. So they are printed only as calculated, and, whatever is said below, none counts as a value.", "The band edges are HSE06's, by our DFT code, 3.1 eV apart. Aligned by the mean electrostatic potential, HSE06's valence-band top lies 0.69 eV below r²SCAN's, and its conduction-band bottom 0.29 eV above r²SCAN's, whose gap is 2.15 eV with the supercell's settings. Unless it is said below, a deep level stays put while those edges move, so its depth changes by that edge's shift.", "As the Fermi level rises through the gap, the defect's charge goes from +2 to +1, then 0. (+2/+1) lies 2.98 eV above the valence-band top and 0.15 eV below the conduction-band bottom: its electron traps itself on a pair of Nb that were 3.17 Å apart. That comes from the closed shell's own orbital, counted from the band edge, which avoids the self-interaction that spreads such a carrier. This level moves with that edge, so HSE06's shift is no part of its depth. (+1/0) isn't settled: at a charge of 0, a further electron may well be held like the one before it, but this method can't show by how much. It isn't known whether the defect can turn negative.", "At a charge of +2, its 3 nearest Nb (at first 2.06 to 2.08 Å away) move about 0.2 Å outwards, and its 2 nearest O (at first 2.45 Å away) move about 0.2 Å inwards. At a charge of +1 the defect has the trapped electron. It is shared by two Nb, which close from 3.17 to 3.04 Å and hold 35% and 32% of its orbital.", "Formation energy: −1.60 eV with the Fermi level in mid-gap (−4.73 eV at the valence-band top and 1.39 eV or less at the conduction-band bottom), under the conditions of growth that favour the defect most, with a chemical potential, counted from the element at 0 K, of −3.20 eV for O, in equilibrium with solid Nb₂O₅ from the Materials Project and solid Nb₁₂O₂₉ from the Materials Project. Under the conditions that favour it least, it costs 2.10 eV more. Where the energy is below zero, the defect would form until it had moved the Fermi level. These energies put the crystal 19 meV per atom above its competing phases of other formulas, which is within the functional's error, so it is taken as level with them, which narrows the chemical potentials' range or fixes them.", "These further numbers aren't settled. By r²SCAN's own states, at +2, +1 and 0, without the trapped one, the metastable (+1/0) lies 0.10 eV below the conduction-band bottom, and (+2/0) lies 0.07 eV below the conduction-band bottom. The distortion that traps the electron costs 0.80 eV, so that its light would peak at 2.18 eV."]}, "run_times": {"this_property": ["Our DFT code, r²SCAN single point (23 atoms, 40 k-points): 19 s on 4 vCPUs (AMD EPYC).", "Our DFT code, HSE06 single point with band energies (23 atoms, 54 k-points, bands at 4 k-points): 3.1 min on 16 vCPUs (AMD EPYC).", "Our DFT code, r²SCAN single point with band energies (23 atoms, 64 k-points, bands at 4 k-points): 27 s on 4 vCPUs (AMD EPYC).", "Our DFT code, r²SCAN DFPT Γ-point phonons, permittivity and Born charges with their ground state (23 atoms, 63 k-points, further k-points of its own for the field's response): 91 s on 16 vCPUs (AMD EPYC).", "pydefect, finite-size charge corrections, 15 runs: 2 to 5 s each on 4 vCPUs, summing to 41 s.", "Its runs, timed or not, include those on the perfect crystal, and any on an element, but not those behind its hull of competing phases."]}}